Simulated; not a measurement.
{"formula": "NaCu2HgF8", "space_group": "I422", "property": "Bader charges", "method": {"name": "r²SCAN, with Bader's analysis of the density", "program": "our DFT code", "known_error": "In our tests on over 100 crystals, our DFT code's and VASP's mean charges of an element differed by 0.01 e in the median, and by about 0.3 e at most, in perchlorates, where our DFT code's match a calculation with all the electrons."}, "notes": ["A Bader charge is not an oxidation state: in a salt it's usually smaller, and in an alloy it also counts how the atoms share the space.", "Our own script averages the atoms' charges, and gives any maximum of the density on a bond between two like atoms of a non-metal or metalloid to those atoms.", "Electrons between the atoms, as in an electride, count as an atom's unless the density has a maximum there.", "The values leave out spin–orbit coupling.", "The remaining notes are on the crystal's structure and ground state.", "Without a U, r²SCAN can turn an insulating oxide or halide with moments into a metal.", "r²SCAN can give a metal moments that are too large, or that the real one lacks, and can choose the wrong order."], "structure": {"cell": {"a": 5.401, "c": 10.186}, "sites": [["Na", "2a", 0, 0, 0], ["Cu", "4d", 0, 0.5, 0.25], ["Hg", "2b", 0, 0, 0.5], ["F", "16k", 0.1707, 0.3279, 0.6259]], "relaxed_in": "r²SCAN", "starting_structure": "a calculated one, made by putting other elements into a structure from the Materials Project or the Crystallography Open Database and relaxing it with the learned potential PET-OMat"}, "values": {"mean_charges_e": {"Na": 0.92, "Cu": 1.49, "Hg": 1.42, "F": -0.66}, "mean_basin_volumes_Å3": {"Na": 7.9, "Cu": 9.6, "Hg": 16.3, "F": 13.1}}, "ground_state": {"method": "r²SCAN", "program": "our DFT code", "energy_above_hull_meV_per_atom": 31, "magnetic_order": "ferromagnetic"}, "notes_on_the_results": {"notes": ["The remaining notes are on the crystal's structure and ground state.", "The ground state's Fermi level lies about 0.2 eV above a gap of about 0.6 eV, with 1 electron between them for every 12 atoms, and about 0.3 eV below a gap of about 0.9 eV, with 1 hole between them for every 12 atoms."]}, "run_times": {"this_property": ["Our DFT code, r²SCAN single point with Bader charges (12 atoms, 1,024 k-points, spin-polarised): 76 s on 16 vCPUs (Intel Xeon)."]}}